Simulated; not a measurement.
{"formula": "Sb2Te3", "space_group": "R-3m", "property": "an insulator's onset of absorption, refractive index and limiting solar efficiency", "method": {"name": "an absorption spectrum, starting from the crystal as relaxed in r²SCAN+rVV10", "program": "dft", "settings": {"gap": "G0W0", "wavelength": 589, "thickness": 500}, "run_in": "r²SCAN+rVV10", "by_quantity": ["optical gap: r²SCAN+rVV10 with independent particles and G₀W₀'s gap, where absorption reaches 1 per μm", "band gap: G₀W₀ from r²SCAN", "birefringence: r²SCAN+rVV10 with independent particles and G₀W₀'s gap, at long wavelengths; in size", "electronic permittivity: r²SCAN+rVV10 with independent particles and G₀W₀'s gap; a mean over directions", "refractive index: r²SCAN+rVV10 with independent particles and G₀W₀'s gap, at long wavelengths; a mean over directions"], "in_general": "Direct transitions are summed as independent particles, usually on r²SCAN's bands, and all are moved by one shift, to the chosen method's least direct gap. Excitons, local fields, phonons and spin–orbit coupling are left out. Abbe numbers are typically a quarter too high, and absorption near the edge is often only half the measured. The DFT code gives the shifted dielectric function and the gap's transitions, from few k-points, since it interpolates by k·p theory. Our own scripts work out the absorption, indices, Kane energy and a film's limiting efficiency under NREL's ASTM G173 spectrum.", "caveats": ["A shift to G₀W₀'s gap, with no excitons to draw the absorption back down, tends to make the index and its dispersion too low, most where the gap is wide."]}, "notes": ["A shift to G₀W₀'s gap, with no excitons to draw the absorption back down, tends to make the index and its dispersion too low, most where the gap is wide. Our tests of the index and the Abbe number were with HSE06's gap."], "values": {"photon_energy_at_which_absorption_reaches_1_per_μm_in_eV": 0.6, "height_of_the_onset_of_absorption_above_the_band_gap_in_eV": 0.15, "Kane_energy_of_the_transition_across_the_least_direct_gap_in_eV": 0.62, "spread_of_the_onset_of_absorption_between_polarisations_in_eV": 0.05, "absorption_coefficient_at_589_nm_in_per_μm": 125.74, "limiting_solar_efficiency_of_a_film_500_nm_thick_in_%": 11.5, "refractive_index_at_589_nm": 5.75, "refractive_index_at_589_nm_if_that_lies_below_the_direct_gap": null, "long-wave_refractive_index_by_independent_particles": 6.17, "electronic_permittivity_by_independent_particles": 38.08, "birefringence_at_589_nm": 2.342, "birefringence_at_589_nm_if_that_lies_below_the_direct_gap": null, "long-wave_birefringence_by_independent_particles": 0.573, "Abbe_number": null, "band_gap_by_G₀W₀_to_which_the_spectrum_is_moved_in_eV": 0.45}, "structure": {"cell": {"a": 4.284, "c": 31}, "sites": [["Sb", "6c", 0, 0, 0.3971], ["Te", "3a", 0, 0, 0], ["Te", "6c", 0, 0, 0.2148]], "relaxed_in": "r²SCAN+rVV10", "starting_structure": "a measured one from the Crystallography Open Database"}, "notes_on_the_results": {"notes": ["Optical spectrum by independent particles, in the DFT code with r²SCAN+rVV10, without excitons, local fields, phonons or spin–orbit coupling. Every transition is moved up by 0.16 eV, which makes the least direct gap the same as in G₀W₀ from r²SCAN, 0.45 eV. That is also its band gap.", "The transition across r²SCAN+rVV10's least direct gap, at Γ, is weak: its Kane energy 2|p|²/m is 0.62 eV, as a mean over polarisations (0.00 across c and 1.8 along c). The first one at that point whose mean Kane energy is 1 eV or more lies 0.11 eV higher.", "Averaged over polarisations, absorption reaches 1 per μm (10⁴ cm⁻¹) at 0.60 eV, which is 0.15 eV above the band gap of 0.45 eV, and 10 per μm at 0.93 eV. At 589 nm (2.10 eV) it is 126 per μm.", "The polarisations' onsets lie close together: their spread, from where one reaches 1 per μm to where all do, is 0.05 eV.", "Up to 7 eV, the mean ε₂ has a peak of 64 at 2.0 eV.", "With the ions held, the mean permittivity is 38.08 in the static limit, for a long-wave index of 6.17 and a birefringence of 0.573. At 589 nm the mean refractive index is 5.75 (4.90 across c and 7.24 along c), with a birefringence of 2.342. That photon's energy lies above the direct gap, so the index there is the real part of a complex one, and can change fast with the wavelength. The mean index doesn't rise from 656 nm to 486, where it is 6.96 and 3.44, so it has no Abbe number.", "Sunlight (AM1.5G) offers 66.8 mA/cm² above the band gap of 0.45 eV, of which a film 500 nm thick on a mirror, with no reflection at its front, absorbs 63.3. With only the radiative loss of a perfect absorber with that gap, the film's efficiency would be 11.5%.", "Local fields would lower the index and the absorption most for light polarised perpendicular to its layers. If p, d or f levels of Sb and Te form a band edge, spin–orbit coupling mixes them, which can brighten a weak or forbidden transition, though not one that parity forbids."]}, "run_times": {"this_calculation": ["G₀W₀@r²SCAN quasiparticle energies with their ground state, 5 runs (5 atoms): from 12 s (4 k-points, 412 bands, 100 eV screening cutoff) to 3.9 min (4 k-points, 1,608 bands, 260 eV screening cutoff) on 4 vCPUs (Intel Xeon), summing to 8.3 min.", "G₀W₀@r²SCAN quasiparticle energies with their ground state (5 atoms, 100 k-points, 412 bands, 100 eV screening cutoff): 3.4 min on 16 vCPUs (Intel Xeon).", "r²SCAN+rVV10 single point with band energies (5 atoms, 169 k-points, bands at 16 k-points): 8 s on 4 vCPUs (Intel Xeon).", "r²SCAN+rVV10 single point with independent-particle optics, 2 runs (5 atoms, 242 k-points): 13 s (1 k-point for the optics, 8 empty bands) and 2.0 min (29 empty bands) on 4 vCPUs (Intel Xeon).", "Together these used 98 vCPU-minutes."]}}